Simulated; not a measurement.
{"formula": "Zn2ScO2(PO4)", "space_group": "C2/c", "property": "band gap", "method": {"name": "HSE06, without phonons or spin–orbit coupling, but for the values that name the coupling", "program": "dft", "known_error": "In our tests on crystals other than halides to which it gave 4 to 6 eV, HSE06 missed 14 measured band gaps by 0.4 eV on average, nearly always too narrow, and 28 edges of absorption by as much, either way."}, "caution": "The crystal's structure or ground state is in some doubt; see the notes after the results.", "structure": {"cell": {"a": 12.086, "b": 6.051, "c": 6.545, "beta": 105.5}, "sites": [["Zn", "8f", 0.2383, 0.0975, 0.1521], ["Sc", "4e", 0, 0.8465, 0.25], ["P", "4e", 0, 0.3499, 0.25], ["O", "8f", 0.0123, 0.1895, 0.0756], ["O", "8f", 0.1008, 0.507, 0.323], ["O", "8f", 0.183, 0.0966, 0.8336]], "relaxed_in": "r²SCAN", "starting_structure": "a calculated one from the Alexandria database"}, "values": {"band_gap_eV": 4.94, "gap_type": "direct", "valence_top_at": "Γ", "conduction_bottom_at": "Γ", "least_direct_gap_eV": 4.94, "band_gap_with_spin_orbit_eV": 4.94}, "ground_state": {"method": "r²SCAN", "program": "dft", "energy_above_hull_meV_per_atom": 71, "band_gap_eV": 3.62, "magnetic_order": "none"}, "notes_on_the_results": {"notes": ["Spin–orbit coupling doesn't change the gap in r²SCAN on this structure, and so is taken not to change HSE06's.", "The remaining notes are on the crystal's structure and ground state.", "The crystal's relaxation moved far from the starting structure."]}, "run_times": {"this_property": ["HSE06 single point with band energies (20 atoms, 3×3×3 k-mesh, bands at 6 k-points): 20 s on 16 vCPUs (AMD EPYC).", "r²SCAN+SOC single point with band energies (20 atoms, 48 k-points, with a search for the band edges over many further k-points): 17 s on 16 vCPUs (AMD EPYC).", "Together these used 9.9 vCPU-minutes.", "Of these, the runs added for a study of the band edges with spin–orbit coupling (methods run: r²SCAN+SOC) used 4.5 vCPU-minutes.", "A calculation may also rest on runs that weren't added for it."]}}